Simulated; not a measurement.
{"formula": "Ag3CrCl2F6", "space_group": "C2/m", "property": "relaxed structure and formation energy", "method": {"name": "r²SCAN+U (U = 1 eV on Cr)", "program": "dft", "known_error": "On oxides and halides with a U in our tests, it missed measured formation enthalpies by 0.03 eV per atom and volumes by 1% on average. Its competing phases and elements may have used any of our builds. Put on one zero, their energies agreed within 0.13 meV per atom in nine of ten, but about one magnetic run in fifty ended in another state."}, "notes": ["A learned potential took the relaxation's first steps, and DFT finished it. No distortion of lower symmetry was looked for, except any that an order of spins or orbitals brings, so the crystal may be unstable against one.", "The hull is built from a list of measured and predicted phases of these elements, in the same method. Most of those were relaxed by a learned potential and then loosely by DFT, which in a few left the potential's cell as it was.", "The energies of the metals with a U, and of O₂, F₂ and Cl₂, each have a shift that is fitted to measured formation enthalpies.", "In our tests on fluorides of Cr and Co, the method favoured the metal's higher valence by about 0.2 eV per metal atom, which bears on the energy above the hull.", "A label such as Ag1 counts that element's sites, in the structure's order.", "The formation energy is relative to fcc Ag, Cr's fitted energy, Cl₂'s fitted energy and F₂'s fitted energy.", "Our list of phases has no other structure of this formula, so none was compared.", "r²SCAN+U can choose the wrong magnetic order, or give one to a crystal that really has none."], "caution": "Some of these results are doubtful; see the notes after them.", "structure": {"cell": {"a": 12.359, "b": 6.329, "c": 4.849, "beta": 91.97}, "sites": [["Ag", "2a", 0, 0, 0], ["Ag", "4f", 0.25, 0.25, 0.5], ["Cr", "2d", 0, 0.5, 0.5], ["Cl", "4i", 0.1882, 0, 0.845], ["F", "4i", 0.3771, 0, 0.2766], ["F", "8j", 0.0667, 0.2867, 0.2977]], "relaxed_in": "r²SCAN+U (U = 1 eV on Cr)", "before_relaxation": {"source": "a calculated one from the Alexandria database", "space_group": "C2/m", "cell": {"a": 12.277, "b": 6.529, "c": 5.069, "beta": 92.52}, "sites": [["Ag", "2a", 0, 0, 0], ["Ag", "4f", 0.25, 0.25, 0.5], ["Cr", "2d", 0, 0.5, 0.5], ["Cl", "4i", 0.1847, 0, 0.8169], ["F", "4i", 0.368, 0, 0.285], ["F", "8j", 0.0684, 0.2844, 0.2983]]}}, "values": {"formation_energy_eV_per_atom": -1.679, "energy_above_hull_meV_per_atom": 18, "band_gap_eV": 0.0, "states_at_fermi_level_per_eV_per_atom": 0.26, "unenhanced_sommerfeld_coefficient_mJ_per_K2_per_mol_of_atoms": 0.61, "density_g_per_cm3": 4.91, "volume_Å3_per_atom": 15.8, "magnetic_order": "ferrimagnetic", "kind_of_order_is_decided_in_this_method": true, "net_moment_μB_per_formula_unit": 1.01, "dimensions_of_bonding": 3, "is_polar": false, "nearest_neighbours_Å": {"Cr–F": 1.84, "Ag–Cl": 2.44, "Ag–F": 2.44}, "neighbours": {"Ag1": "4 F at 2.44 Å and 2 Cl at 2.47 Å [AgF₄Cl₂ octahedron, angles 83 to 97°]", "Ag2": "2 Cl at 2.44 Å, 4 F (2 at 2.45 and 2 at 2.50 Å) and 2 Ag at 3.16 Å", "Cr": "6 F (2 at 1.84 and 4 at 1.88 Å) [CrF₆ octahedron, angles 87 to 93°]", "Cl": "3 Ag (2 at 2.44 and 1 at 2.47 Å)", "F1": "1 Cr at 1.84 Å and 2 Ag at 2.50 Å", "F2": "1 Cr at 1.88 Å and 2 Ag at 2.44 and 2.45 Å"}, "shortest_distances_of_other_pairs_Å": {"Ag–Cr": 3.47}, "lowest_mixture_of_other_formulas": [{"formula": "AgF2", "space_group": "Pbca", "share_of_atoms": 0.375, "formation_energy_eV_per_atom": -1.342, "structure_is_from": "the Materials Project"}, {"formula": "CrF3", "space_group": "R-3c", "share_of_atoms": 0.333, "formation_energy_eV_per_atom": -3.044, "structure_is_from": "the Materials Project"}, {"formula": "Ag3Cl4", "space_group": "P-1", "share_of_atoms": 0.292, "formation_energy_eV_per_atom": -0.613, "structure_is_by_analogy": true}], "energy_above_that_mixture_meV_per_atom": 18}, "notes_on_the_results": {"notes": ["The states at the Fermi level are averaged over about 0.1 eV. Its bands overlap so little that this average may be what gives it most of them, so they and the Sommerfeld coefficient are only rough.", "Through its 2 Cl and 4 F, Ag1 shares corners with 8 Ag (Ag–F/Cl–Ag 117 to 122°) and 4 Cr. Through its 2 Cl and 4 F, Ag2 shares edges with 2 Ag and 2 Cr, and corners with 4 Ag (Ag–F/Cl–Ag 117 to 122°). Through its 6 F, Cr shares edges with 4 Ag, and corners with 4 Ag.", "Occupations of the d shells' natural orbitals, out of 1 for each spin, with U = 1 eV on Cr: Cr, majority 0.96, 0.87, 0.70, 0.31, 0.29 and minority 0.25, 0.24, 0.12 × 2, 0.11.", "The electrons with a U may settle in several states, and this is the lowest that a search found in this cell.", "It has no gap, as the valence and conduction bands overlap, by at least 0.20 eV.", "The crystal comes out as a metal with its U, which suits insulators: a U favours moments, and an order of charges or orbitals that would open a gap can be missed."]}, "run_times": {"relaxation_and_ground_state": ["The learned potential PET-OMat, first guess at the structure, which DFT may not use (12 atoms): 9 s on 4 vCPUs (AMD EPYC).", "r²SCAN+U single point (12 atoms, 48 k-points, spin-polarised): 65 s on 4 vCPUs (Intel Xeon).", "r²SCAN+U search for the lowest filling of the orbitals, 2 runs (12 atoms, 18 k-points, spin-polarised, light settings): 21 to 26 s each on 4 vCPUs (Intel Xeon).", "r²SCAN+U single point, 4 runs (12 atoms): from 10 s (30 k-points, spin-polarised, light settings) to 23 s (160 k-points, light settings) on 4 vCPUs (Intel Xeon), summing to 68 s.", "r²SCAN+U single point, 23 runs (spin-polarised): from 6 s (12 atoms, 160 k-points, light settings) to 75 s (24 atoms, 240 k-points) on 16 vCPUs, summing to 8.2 min.", "r²SCAN+U relaxation, 2 runs (spin-polarised): 33 s (12 atoms, 192 k-points, 9 steps) and 2.6 min (24 atoms, 240 k-points, 10 steps) on 16 vCPUs (AMD EPYC).", "r²SCAN+U single point with band energies, 4 runs (12 atoms, 480 k-points, spin-polarised): from 19 s (bands at 30 k-points) to 36 s (bands at 331 k-points) on 16 vCPUs, summing to 1.9 min.", "Together these used 3.8 vCPU-hours."]}}